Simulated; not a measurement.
{"formula": "ScMg2In", "space_group": "Amm2", "property": "plasma frequency and Fermi velocity", "method": {"name": "r²SCAN", "program": "The DFT code and BoltzTraP2 26.3.1", "known_error": "In our tests on 28 metals, its plasma frequencies missed the measured ones by 13% in the median and were mostly too high, most of all in the magnets Fe and FeSn, at 1.7 and 2.6 times the measured."}, "notes": ["BoltzTraP2 interpolated the bands from 483 irreducible k-points. The sums over the Fermi surface are at 300 K, without spin–orbit coupling. The plasma frequency is Drude's, unscreened. All electrons are taken to have one mean free path λ, which isn't calculated. Correlations that make electrons heavier are left out."], "values": {"plasma_frequency_eV": 3.84, "rms_fermi_velocity_1e5_m_per_s": 5.2, "resistivity_times_mean_free_path_1e-16_ohm_m2": 18.5, "lowest_plasma_frequency_eV": 3.47, "highest_plasma_frequency_eV": 4.12, "resistivity_times_mean_free_path_along_best_axis_1e-16_ohm_m2": 16.4, "resistivity_times_mean_free_path_along_worst_axis_1e-16_ohm_m2": 22.0}, "structure": {"cell": {"a": 4.968, "b": 6.708, "c": 10.613}, "sites": [["Sc", "2a", 0, 0, 0], ["Sc", "2b", 0.5, 0, 0.2985], ["Mg", "2a", 0, 0, 0.4829], ["Mg", "2b", 0.5, 0, 0.8122], ["Mg", "4d", 0, 0.2383, 0.7417], ["In", "4e", 0.5, 0.2413, 0.5556]], "relaxed_in": "r²SCAN", "starting_structure": "a calculated one from the Open Quantum Materials Database"}, "ground_state": {"method": "r²SCAN", "program": "dft", "energy_above_hull_meV_per_atom": 55, "magnetic_order": "none"}, "notes_on_the_results": {"notes": ["The plasma frequency is 4.12 eV along c, 3.91 along a and 3.47 along b, with a root mean square of 3.84. On their own k-mesh, these sums have 0.46 states per eV and atom at the Fermi level.", "The resistivity times λ is 16.4 × 10⁻¹⁶ Ω m² along a, 17.9 along c and 22.0 along b, with a harmonic mean of 18.5.", "The remaining notes are on the crystal's structure and ground state.", "The crystal lies 55 meV per atom above another structure of this formula, one from Alexandria in space group P4/mmm."]}, "run_times": {"this_property": ["r²SCAN single point with band energies (8 atoms, 240 k-points, bands at 80 k-points): 35 s on 4 vCPUs (Intel Xeon).", "r²SCAN single point with band energies, 4 runs (8 atoms, 240 k-points): from 20 s (bands at 320 k-points) to 38 s (bands at 483 k-points) on 16 vCPUs (Intel Xeon), summing to 2.0 min.", "BoltzTraP2, band interpolation and Boltzmann transport, 3 runs (8 atoms, 4 bands): from 3 s (80 irreducible k-points) to 5 s (483 irreducible k-points) on 4 vCPUs (AMD EPYC), summing to 11 s.", "Together these used 35 vCPU-minutes."]}}